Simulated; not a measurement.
{"formula": "Sc4Pt2Au", "space_group": "R-3m", "property": "electric field gradients and quadrupole couplings", "method": {"name": "r²SCAN", "program": "dft", "known_error": "These runs use's own PAW data, which differ from the ground state's."}, "notes": ["The gradients are for atoms at rest. Vzz is the tensor's principal value of largest size. A coupling is the size of eQVzz/h, for the isotope's tabulated quadrupole moment Q (Stone, IAEA, INDC(NDS)-0833, 2021). A site's number counts its element's sites in the structure's order.", "Spin–orbit coupling is left out, which can move the gradients at and beside Pt and Au. In our tests it moved some heavy elements' by next to nothing, and Bi's in Bi₂Se₃ by over half.", "We haven't compared a gradient at Pt with measurement, so the known error doesn't cover it."], "caution": "Some of these results are doubtful; see the notes after them.", "structure": {"cell": {"a": 4.64, "c": 22.506}, "sites": [["Sc", "6c", 0, 0, 0.1287], ["Sc", "6c", 0, 0, 0.3799], ["Pt", "6c", 0, 0, 0.2499], ["Au", "3a", 0, 0, 0]], "relaxed_in": "r²SCAN", "starting_structure": "a calculated one from the Alexandria database"}, "values": {"sites": {"Sc1": {"Vzz_1e21_V_per_m2": -3.57, "asymmetry": 0.0, "isotope": "45Sc", "quadrupole_coupling_size_MHz": 19.0, "highest_NQR_line_MHz": 4.07}, "Sc2": {"Vzz_1e21_V_per_m2": 3.39, "asymmetry": 0.0, "isotope": "45Sc", "quadrupole_coupling_size_MHz": 18.0, "highest_NQR_line_MHz": 3.86}, "Pt": {"Vzz_1e21_V_per_m2": 1.95, "asymmetry": 0.0}, "Au": {"Vzz_1e21_V_per_m2": 0.1, "asymmetry": 0.0, "Vzz_axis": "along c (towards a neighbouring Sc)", "isotope": "197Au", "quadrupole_coupling_size_MHz": 1.38, "highest_NQR_line_MHz": 0.689}}}, "ground_state": {"method": "r²SCAN", "program": "dft", "energy_above_hull_meV_per_atom": 42, "magnetic_order": "none"}, "notes_on_the_results": {"notes": ["At Au, a coarser mesh of k-points changes the gradient by 7%.", "By Löwdin's projections in the DFT code, Au's d orbitals hold 9.57 electrons, and dxy + dx²−y² − (dxz + dyz)/2 − dz² is 0.00, with z along the axis of Vzz. These counts move charge from anions to cations, so they compare only between sites with like neighbours, and to about 0.03 electron. A positive imbalance makes Vzz more positive, but uneven p orbitals, which aren't counted, often outweigh it.", "The gradient at Pt is what is left of large parts that cancel.", "The gradient at Au is less sure than the known error says. Those of linear gold(I) were 11 to 38% too small, and those of square-planar gold(III) up to 1.9 mm/s off, most of all where the measured one is near zero.", "At Sc1, Sc2 and Pt, a coarser mesh of k-points may change the gradient by up to a quarter, or by 0.04 × 10²¹ V/m² where it is small."]}, "run_times": {"this_property": ["r²SCAN single point with electric field gradients (7 atoms, 2,916 k-points): 58 s on 4 vCPUs (Intel Xeon).", "r²SCAN single point with electric field gradients on a coarser k-mesh as a check (7 atoms, 1,372 k-points): 59 s on 4 vCPUs (Intel Xeon).", "r²SCAN single point (7 atoms, 784 k-points): 21 s on 4 vCPUs (AMD EPYC).", "Together these used 9.2 vCPU-minutes."]}}